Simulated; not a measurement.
{"formula": "Sm2Fe12P7", "space_group": "P-6", "property": "electric field gradients and quadrupole couplings", "method": {"name": "r²SCAN", "program": "our DFT code", "known_error": "In our tests on 74 crystals, none a known magnet or with a U, 83 quadrupole couplings lay typically 10% from the measured ones, but small ones can be far off, and in four salts with nearly degenerate d orbitals Fe's Mössbauer splittings were mostly 1.6 to 3 times too large."}, "notes": ["The gradients are for atoms at rest. Vzz is the tensor's principal value of largest size. A site's number counts its element's sites in the structure's order.", "In our tests on five metals of lanthanides with 4f in the core, each relaxed in both codes, our DFT code's and VASP's gradients at atoms other than the lanthanide and Pt differed by up to a quarter, and small ones and their asymmetries by more.", "The remaining notes are on the crystal's structure and ground state.", "Sm is calculated as trivalent, with its 4f electrons held in the core, so their moment and levels are left out. Its PAW file is pslibrary's, regenerated with an added f projector that was set by agreement with VASP.", "r²SCAN puts the magnetic metals Cr, Fe and Co too low in energy beside many of their compounds, so one that has been made can seem unstable, most of all where that element is among its competing phases.", "r²SCAN can give a metal moments that are too large, or that the real one lacks, and can choose the wrong order."], "caution": "Some of these results are doubtful; see the notes after them.", "structure": {"cell": {"a": 9.334, "c": 3.6}, "sites": [["Sm", "1a", 0, 0, 0], ["Sm", "1d", "1/3", "2/3", 0.5], ["Fe", "3j", 0.0945, 0.3789, 0], ["Fe", "3j", 0.3967, 0.2211, 0], ["Fe", "3k", 0.0618, 0.7704, 0.5], ["Fe", "3k", 0.5439, 0.1147, 0.5], ["P", "1e", "2/3", "1/3", 0], ["P", "3j", 0.0712, 0.6183, 0], ["P", "3k", 0.2671, 0.0597, 0.5]], "relaxed_in": "r²SCAN", "starting_structure": "a calculated one from the Materials Project"}, "values": {"sites": {"Sm1": {"Vzz_1e21_V_per_m2": null}, "Sm2": {"Vzz_1e21_V_per_m2": null}, "Fe1": {"Vzz_1e21_V_per_m2": 2.99, "asymmetry": 0.44}, "Fe2": {"Vzz_1e21_V_per_m2": -1.81, "asymmetry": 0.96, "Vzz_axis": "at right angles to c"}, "Fe3": {"Vzz_1e21_V_per_m2": 2.04, "asymmetry": 0.35}, "Fe4": {"Vzz_1e21_V_per_m2": -6.9, "asymmetry": 0.18, "Vzz_axis": "at right angles to c"}, "P1": {"Vzz_1e21_V_per_m2": 4.58, "asymmetry": 0.48}, "P2": {"Vzz_1e21_V_per_m2": -2.55, "asymmetry": 0.67}, "P3": {"Vzz_1e21_V_per_m2": -1.44, "asymmetry": 0.37}}}, "ground_state": {"method": "r²SCAN", "program": "our DFT code", "energy_above_hull_meV_per_atom": 51, "magnetic_order_without_4f_moments": "antiferromagnetic", "kind_of_order_is_decided_in_this_method": false}, "notes_on_the_results": {"notes": ["In 10²¹ V/m², Vzz comes out as +2.33 (asymmetry 0.42) at Sm1 and +1.69 (asymmetry 0.43) at Sm2. That isn't given as a value, since the 4f electrons are frozen as a round shell, which leaves out their own gradient.", "By Löwdin's projections, Fe1's d orbitals hold 6.81 electrons, and dxy + dx²−y² − (dxz + dyz)/2 − dz² is +0.08, with z along the axis of Vzz; Fe3's d orbitals hold 6.84 electrons, and dxy + dx²−y² − (dxz + dyz)/2 − dz² is +0.10, with z along the axis of Vzz; Fe4's d orbitals hold 6.78 electrons, and dxy + dx²−y² − (dxz + dyz)/2 − dz² is −0.25, with z along the axis of Vzz. These counts move charge from anions to cations, so they compare only between sites with like neighbours, and to about 0.03 electron. A positive imbalance makes Vzz more positive, but uneven p orbitals, which aren't counted, often outweigh it.", "At P1, P2 and P3, a coarser mesh of k-points may change the gradient by up to a quarter, or by 0.04 × 10²¹ V/m² where it is small.", "The gradients are those of the magnetic state, whose order, uneven filling of the orbitals or slight distortion can give a site a gradient or an asymmetry that the structure's symmetry forbids. Where it makes a site's atoms differ, the largest is given. Vzz runs from −2.20 to +2.99 at Fe1, from −1.81 to +1.62 at Fe2, from −1.78 to +2.04 at Fe3, from −6.90 to −1.83 at Fe4, from −2.55 to +2.26 at P2 and from −1.44 to +1.28 at P3.", "Where the asymmetry is near 1, Vzz's sign and axis say little.", "The remaining notes are on the crystal's structure and ground state.", "The magnetic order is undecided, since the lowest states are too close to rank with confidence.", "A non-collinear magnetic order, of which none was calculated, is likely to be lower.", "In its magnetic order, a distortion strains the crystal by up to 0.3% and shifts atoms by up to 0.07 Å, which is averaged out in the structure that is given."]}, "run_times": {"this_property": ["Our DFT code, r²SCAN single point with electric field gradients, 2 runs (42 atoms, spin-polarised): 5.2 min (96 k-points) and 19 min (192 k-points) on 16 vCPUs (AMD EPYC).", "Our DFT code, r²SCAN single point (42 atoms, 252 k-points, spin-polarised): 19 min on 16 vCPUs (AMD EPYC).", "Together these used 12 vCPU-hours."]}}